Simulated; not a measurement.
{"formula": "NiAuSe4", "space_group": "P2/m", "property": "magnetic moments under pressure", "method": {"name": "r²SCAN, from cells of slightly less and more volume with the shape and atoms relaxed, at 0 K", "program": "dft", "known_error": "In our tests of r²SCAN on three strongly magnetic metals, the net moment's fall with pressure was within 12% of the measured one in two of them, but three times too small in YFe₂, and in 29 crystals whose d ln m/d ln V was 1 or more, another meta-GGA found no magnetic order in half, and typically differed by a factor of two in the rest."}, "notes": ["The values leave out spin–orbit coupling.", "The remaining notes are on the crystal's structure and ground state.", "Without a U, r²SCAN can turn an insulating sulfide or selenide with moments into a metal, as r²SCAN did GaV₄S₈ in our tests, though most such metals had no gap in HSE06 either.", "r²SCAN can give a metal moments that are too large, or that the real one lacks, and can choose the wrong order."], "values": {"log_moment_slope_with_log_volume": 0.47, "hydrostatic_bulk_modulus_GPa": 38.4}, "structure": {"cell": {"a": 4.894, "b": 3.691, "c": 7.164, "beta": 88.73}, "sites": [["Ni", "1a", 0, 0, 0], ["Au", "1f", 0, 0.5, 0.5], ["Se", "2m", 0.208, 0, 0.6848], ["Se", "2n", 0.3025, 0.5, 0.0987]], "relaxed_in": "r²SCAN", "starting_structure": "a calculated one from the Alexandria database"}, "ground_state": {"method": "r²SCAN", "program": "dft", "energy_above_hull_meV_per_atom": 11, "magnetic_order": "ferromagnetic"}, "notes_on_the_results": {"notes": ["With 2% less and more volume (steps of 0.02 in ln V), and the shape and atoms relaxed, in the same magnetic order, the pressure changes by +0.81 and −0.72 GPa, which is a bulk modulus of 38.4 GPa. Each 1% of volume changes a by 0.45%, b by 0.13% and c by 0.42%, and the angles too.", "The integral of the spin density's size, which is 0.20 μB per atom, changes by −0.94% when squeezed and by +0.94% when stretched, so d ln m/d ln V is 0.47. The net moment changes by +0.001 and −0.003 μB per formula unit."]}, "run_times": {"this_property": ["r²SCAN relaxation in a fixed cell, 7 runs (6 atoms, 700 k-points, spin-polarised): from 26 s (1 step) to 50 s (5 steps) on 16 vCPUs (AMD EPYC), summing to 4.8 min."]}}